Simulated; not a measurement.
{"material": "ZrW₂ on c-BN(001)", "family": "contacts to nitride semiconductors", "design": {"semiconductor": "c-BN", "face": "(001)", "contact": "ZrW2"}, "name": "ZrW₂ on c-BN(001)", "semiconductor": "c-BN", "semiconductor_face": "(001)", "contact": "ZrW2", "contact_structure": "relaxed from COD 1540828", "contact_space_group": "Fd-3m", "spin": "none, so any magnetic order is left out", "terminating_element": null, "segregated_element": null, "method": "Periodic cells of alternating semiconductor and contact, each with two interfaces and its own orientation of the contact, which takes the strain. The learned potential PET-MAD chose each cell's endings and arrangement. Our DFT code then relaxed all but the semiconductor's middle in r²SCAN (PAW, 480 eV). A barrier joins r²SCAN's Fermi level to the bulk's HSE06 band edges through the electrostatic potential in that middle, with spin–orbit coupling in the valence edge. It and the interface energy are means of the cell's two interfaces. The interface energy is against the bulk semiconductor and the strained contact, whose strain energy is the learned potential's, at the chemical potentials given, which are in the middle of any range that is left free, and against the pure element for any added atoms. That with no reservoir has each cell at the potentials that favour it least, of those that the two crystals allow. A relaxation has settled once its forces are under 0.12 eV/Å and the next step promises under 0.03 eV, or once they are under 0.35 eV/Å and two steps have gained under 0.03 eV.", "check_against_measurements": {"summary": "This method failed its comparison with measurements on such contacts. Against published electron barriers of 13 contacts on GaN and AlN, it was 1.16 eV off (root mean square), though studies of n-type and p-type layers differ by more than that among themselves. Within one study, the difference between two contacts was 1.00 eV off, which is worse than the 0.42 eV of predicting none. AlGaN₂, BN, most compounds and interface energies are unchecked. That comparison came before the search was made to favour stoichiometric faces, and a rerun of most of its cases was still worse than predicting none. The calculated gaps of GaN and AlN are 3.15 and 5.61 eV, against a measured 3.43 (Liu et al., MRS Proceedings) and 6.02 (Physical Review B 82, 075208, 2010). So these values are this method's, and aren't known to be a real contact's.", "properties": {}}, "notes": ["every interface is clean and at 0 K; the search lets the outer 3 to 4 Å of each crystal mix, which for a reactive metal can take up most or all of the contact, as that may be only 11 Å thick", "the search is short and can miss the lowest arrangement, and the barriers have no image lowering or band bending", "the k-mesh is shifted to leave out the zone's centre, so states at a band's very edge aren't sampled; a negative barrier means that the Fermi level lies in the band, and its size is rough", "VASP supplied the band edges' small steps from the k-mesh to the true extrema, and the spin–orbit shift", "in choosing the cells, any more or less N than a stoichiometric face has was priced at whichever end of the semiconductor's range of chemical potentials favours it least"], "caution": "Some of these results are doubtful; see the notes after them.", "electron_barrier_eV": 3.33, "hole_barrier_eV": 2.45, "hse06_band_gap_eV": 5.78, "interface_energy_J_per_m2": 3.28, "interface_energy_with_no_reservoir_J_per_m2": 3.72, "values_are": "means over the cells", "cells_without_a_result": 0, "barrier_standard_error_eV": 0.25, "barrier_standard_error_is": "from the difference between a cell's two interfaces", "chemical_potentials_against_the_elements_eV": {"B": -1.32, "N": -1.32, "Zr": -0.21, "W": -0.1}, "cells": [{"contact_face": "(110)", "contact_strains_percent": [0.4, -5.3], "area_angstrom2": 39.2, "formula": "B57N57W21Zr12", "electron_barrier_eV": 3.62, "hole_barrier_eV": 2.16, "interface_energy_J_per_m2": 3.73, "rough_electron_barriers_at_the_semiconductors_upper_and_lower_faces_from_the_field_in_its_middle_eV": [4.05, 3.2], "k_mesh": [6, 4, 1], "largest_force_eV_per_angstrom": 0.497, "relaxation_settled": false, "thickest_mixed_layer_angstrom": 1.2, "contact_atoms": 33, "contact_atoms_over_3.6_angstrom_from_the_semiconductors": 20, "structure_from_the_learned_potential": {"lattice_angstrom": [[5.11, 0.0, 0.0], [0.0, 7.665, 0.0], [1.073, 1.984, 32.856]], "species": ["Zr", "W", "W", "Zr", "W", "W", "Zr", "Zr", "W", "W", "N", "N", "N", "B", "B", "B", "B", "B", "B", "N", "N", "N", "N", "N", "N", "B", "B", "B", "B", "B", "B", "N", "N", "N", "N", "N", "N", "B", "B", "B", "B", "B", "B", "N", "N", "N", "N", "N", "N", "B", "B", "B", "B", "B", "B", "N", "N", "N", "N", "N", "N", "B", "B", "B", "B", "B", "B", "N", "N", "N", "N", "N", "N", "B", "B", "B", "B", "B", "B", "N", "N", "N", "N", "N", "N", "B", "B", "B", "B", "B", "B", "N", "N", "N", "N", "N", "N", "B", "B", "B", "B", "B", "B", "N", "N", "N", "N", "N", "N", "B", "B", "B", "B", "B", "B", "N", "N", "N", "N", "N", "N", "B", "B", "Zr", "Zr", "W", "B", "W", "W", "W", "W", "Zr", "Zr", "W", "W", "W", "W", "Zr", "Zr", "W", "W", "W", "W", "Zr", "Zr", "W", "W"], "cartesian_positions_angstrom": [[0.204, 0.232, -12.098], [1.499, 3.118, -12.083], [4.052, 3.122, -12.08], [2.773, 5.983, -12.027], [2.732, 1.119, -10.788], [0.219, 5.034, -10.686], [0.214, 2.071, -9.49], [2.762, 3.991, -9.43], [1.378, 7.073, -9.212], [3.923, 6.991, -9.228], [1.285, 5.214, -8.118], [3.83, 2.59, -8.072], [3.828, 5.286, -8.029], [0.007, 5.139, -7.256], [0.064, 7.623, -7.24], [2.503, 7.602, -7.238], [2.554, 5.167, -7.195], [2.652, 2.55, -7.187], [4.944, 2.583, -7.103], [2.537, 1.246, -6.38], [5.112, 1.256, -6.353], [0.013, 3.855, -6.312], [2.541, 3.839, -6.317], [0.02, 6.408, -6.285], [2.546, 6.405, -6.264], [1.274, 1.271, -5.426], [3.824, 1.255, -5.42], [1.281, 3.837, -5.409], [3.84, 6.395, -5.403], [3.83, 3.853, -5.402], [1.276, 6.4, -5.382], [1.277, 2.548, -4.523], [3.831, 2.549, -4.533], [3.834, 0.004, -4.511], [1.275, 0.013, -4.502], [3.832, 5.117, -4.504], [1.278, 5.113, -4.502], [2.554, 0.006, -3.606], [2.555, 2.55, -3.613], [2.554, 5.111, -3.602], [5.111, 0.007, -3.602], [5.11, 2.55, -3.614], [5.113, 5.108, -3.604], [2.555, 1.278, -2.71], [2.555, 3.832, -2.71], [2.555, 6.387, -2.71], [5.11, 1.278, -2.71], [5.11, 3.832, -2.71], [5.11, 6.387, -2.71], [3.832, 6.387, -1.807], [3.832, 1.278, -1.807], [3.832, 3.832, -1.807], [1.278, 6.387, -1.807], [1.278, 1.278, -1.807], [1.278, 3.832, -1.807], [3.832, 7.665, -0.903], [3.832, 2.555, -0.903], [3.832, 5.11, -0.903], [1.278, 7.665, -0.903], [1.278, 2.555, -0.903], [1.278, 5.11, -0.903], [0.0, 5.11, 0.0], [0.0, 0.0, 0.0], [0.0, 2.555, 0.0], [2.555, 5.11, 0.0], [2.555, 0.0, 0.0], [2.555, 2.555, 0.0], [0.0, 6.387, 0.903], [0.0, 1.278, 0.903], [0.0, 3.832, 0.903], [2.555, 6.387, 0.903], [2.555, 1.278, 0.903], [2.555, 3.832, 0.903], [1.278, 3.832, 1.807], [1.278, 6.387, 1.807], [1.278, 1.278, 1.807], [3.832, 3.832, 1.807], [3.832, 6.387, 1.807], [3.832, 1.278, 1.807], [1.278, 5.11, 2.71], [1.278, 7.665, 2.71], [1.278, 2.555, 2.71], [3.832, 5.11, 2.71], [3.832, 7.665, 2.71], [3.832, 2.555, 2.71], [2.557, 2.558, 3.612], [2.556, 5.108, 3.614], [2.554, 0.0, 3.612], [0.0, 2.562, 3.609], [0.001, 5.11, 3.612], [0.002, -0.001, 3.613], [5.102, 1.283, 4.5], [2.552, 1.28, 4.507], [5.105, 6.381, 4.512], [5.11, 3.839, 4.513], [2.551, 6.384, 4.515], [2.553, 3.834, 4.516], [1.265, 1.282, 5.395], [3.836, 1.275, 5.402], [1.27, 6.383, 5.418], [3.833, 6.385, 5.421], [1.274, 3.826, 5.424], [3.836, 3.839, 5.416], [1.255, 0.009, 6.292], [3.836, 2.552, 6.29], [1.262, 2.546, 6.304], [3.833, 7.664, 6.299], [1.27, 5.102, 6.333], [3.828, 5.115, 6.337], [2.534, 0.027, 7.19], [2.565, 2.526, 7.196], [0.011, 0.038, 7.235], [5.106, 5.106, 7.236], [5.082, 2.512, 7.239], [2.548, 5.114, 7.265], [2.55, 1.272, 8.065], [2.55, 6.451, 8.081], [2.543, 3.774, 8.084], [5.105, 1.272, 8.124], [0.079, 6.382, 8.169], [5.014, 3.833, 8.174], [1.386, 6.516, 8.943], [3.702, 3.71, 8.95], [3.78, 0.14, 9.5], [1.325, 2.388, 9.509], [0.002, 5.096, 10.008], [2.584, 5.1, 10.687], [1.353, 6.931, 11.208], [3.781, 3.254, 11.215], [2.568, 1.263, 12.423], [0.015, 1.261, 12.468], [1.273, 4.111, 12.568], [3.868, 6.082, 12.574], [3.844, 3.149, 13.94], [1.295, 7.046, 13.939], [0.014, 5.099, 15.289], [2.569, 5.099, 15.285], [1.29, 2.222, 15.279], [3.844, 0.306, 15.282], [1.29, 7.019, 16.659], [3.846, 3.174, 16.657], [2.566, 1.257, 18.034], [0.012, 1.257, 18.036], [3.845, 6.065, 18.035], [1.29, 4.136, 18.025], [3.839, 3.18, 19.374], [1.294, 7.031, 19.431]]}, "structure_relaxed_in_r2scan": {"lattice_angstrom": [[5.11, 0.0, 0.0], [0.0, 7.665, 0.0], [1.119, 1.993, 32.941]], "species": ["Zr", "W", "W", "Zr", "W", "W", "Zr", "Zr", "W", "W", "N", "N", "N", "B", "B", "B", "B", "B", "B", "N", "N", "N", "N", "N", "N", "B", "B", "B", "B", "B", "B", "N", "N", "N", "N", "N", "N", "B", "B", "B", "B", "B", "B", "N", "N", "N", "N", "N", "N", "B", "B", "B", "B", "B", "B", "N", "N", "N", "N", "N", "N", "B", "B", "B", "B", "B", "B", "N", "N", "N", "N", "N", "N", "B", "B", "B", "B", "B", "B", "N", "N", "N", "N", "N", "N", "B", "B", "B", "B", "B", "B", "N", "N", "N", "N", "N", "N", "B", "B", "B", "B", "B", "B", "N", "N", "N", "N", "N", "N", "B", "B", "B", "B", "B", "B", "N", "N", "N", "N", "N", "N", "B", "B", "Zr", "Zr", "W", "B", "W", "W", "W", "W", "Zr", "Zr", "W", "W", "W", "W", "Zr", "Zr", "W", "W", "W", "W", "Zr", "Zr", "W", "W"], "cartesian_positions_angstrom": [[0.158, 0.199, -12.124], [1.433, 3.101, -12.101], [3.985, 3.111, -12.109], [2.713, 5.967, -12.06], [2.689, 1.119, -10.803], [0.149, 5.025, -10.715], [0.143, 2.036, -9.524], [2.72, 4.012, -9.403], [1.375, 7.009, -9.27], [3.915, 6.98, -9.302], [1.287, 5.187, -8.125], [3.833, 2.581, -8.091], [3.838, 5.254, -8.052], [0.016, 5.141, -7.261], [0.082, 7.629, -7.239], [2.481, 7.6, -7.238], [2.556, 5.165, -7.197], [2.657, 2.542, -7.188], [4.987, 2.58, -7.124], [2.549, 1.247, -6.374], [5.12, 1.255, -6.358], [0.003, 3.844, -6.327], [2.554, 3.83, -6.323], [0.013, 6.413, -6.298], [2.551, 6.405, -6.28], [1.28, 1.271, -5.43], [3.835, 1.251, -5.422], [1.279, 3.832, -5.427], [3.838, 6.402, -5.408], [3.832, 3.844, -5.409], [1.277, 6.392, -5.398], [1.269, 2.547, -4.523], [3.83, 2.546, -4.526], [3.826, 0.003, -4.506], [1.282, 0.007, -4.508], [3.832, 5.115, -4.511], [1.274, 5.108, -4.512], [2.553, 0.003, -3.601], [2.549, 2.552, -3.617], [2.55, 5.111, -3.611], [5.111, 0.006, -3.61], [5.107, 2.55, -3.612], [5.11, 5.108, -3.61], [2.555, 1.278, -2.71], [2.555, 3.832, -2.71], [2.555, 6.387, -2.71], [5.11, 1.278, -2.71], [5.11, 3.832, -2.71], [5.11, 6.387, -2.71], [3.832, 6.387, -1.807], [3.832, 1.278, -1.807], [3.832, 3.832, -1.807], [1.278, 6.387, -1.807], [1.278, 1.278, -1.807], [1.278, 3.832, -1.807], [3.832, 7.665, -0.903], [3.832, 2.555, -0.903], [3.832, 5.11, -0.903], [1.278, 7.665, -0.903], [1.278, 2.555, -0.903], [1.278, 5.11, -0.903], [0.0, 5.11, 0.0], [0.0, 0.0, 0.0], [0.0, 2.555, 0.0], [2.555, 5.11, 0.0], [2.555, 0.0, 0.0], [2.555, 2.555, 0.0], [0.0, 6.387, 0.903], [0.0, 1.278, 0.903], [0.0, 3.832, 0.903], [2.555, 6.387, 0.903], [2.555, 1.278, 0.903], [2.555, 3.832, 0.903], [1.278, 3.832, 1.807], [1.278, 6.387, 1.807], [1.278, 1.278, 1.807], [3.832, 3.832, 1.807], [3.832, 6.387, 1.807], [3.832, 1.278, 1.807], [1.278, 5.11, 2.71], [1.278, 7.665, 2.71], [1.278, 2.555, 2.71], [3.832, 5.11, 2.71], [3.832, 7.665, 2.71], [3.832, 2.555, 2.71], [2.556, 2.547, 3.62], [2.555, 5.105, 3.622], [2.554, -0.002, 3.619], [-0.0, 2.545, 3.615], [-0.0, 5.101, 3.615], [0.001, -0.002, 3.616], [5.109, 1.272, 4.509], [2.555, 1.272, 4.517], [5.107, 6.375, 4.506], [5.11, 3.828, 4.51], [2.562, 6.381, 4.518], [2.549, 3.83, 4.52], [1.27, 1.268, 5.412], [3.839, 1.262, 5.413], [1.273, 6.368, 5.415], [3.84, 6.37, 5.43], [1.269, 3.824, 5.432], [3.835, 3.836, 5.421], [1.275, -0.015, 6.291], [3.835, 2.549, 6.288], [1.26, 2.545, 6.312], [3.844, 7.647, 6.309], [1.278, 5.096, 6.35], [3.836, 5.106, 6.359], [2.539, 0.022, 7.193], [2.569, 2.523, 7.192], [0.032, 0.036, 7.221], [5.115, 5.105, 7.257], [5.073, 2.506, 7.225], [2.554, 5.108, 7.279], [2.554, 1.273, 8.086], [2.557, 6.449, 8.111], [2.554, 3.764, 8.109], [5.113, 1.269, 8.118], [0.076, 6.391, 8.198], [5.031, 3.821, 8.198], [1.38, 6.527, 8.946], [3.729, 3.687, 8.946], [3.802, 0.152, 9.464], [1.307, 2.39, 9.465], [-0.0, 5.105, 10.097], [2.562, 5.107, 10.69], [1.346, 6.939, 11.227], [3.769, 3.268, 11.228], [2.558, 1.274, 12.456], [0.002, 1.271, 12.502], [1.271, 4.114, 12.581], [3.847, 6.098, 12.584], [3.838, 3.173, 13.945], [1.279, 7.04, 13.948], [0.004, 5.104, 15.318], [2.558, 5.106, 15.321], [1.285, 2.222, 15.302], [3.833, 0.323, 15.303], [1.282, 7.019, 16.698], [3.837, 3.189, 16.692], [2.556, 1.266, 18.066], [0.003, 1.265, 18.071], [3.836, 6.062, 18.08], [1.283, 4.143, 18.071], [3.837, 3.176, 19.432], [1.279, 7.022, 19.466]]}}, {"contact_face": "(100)", "contact_strains_percent": [5.9, 5.9], "area_angstrom2": 32.6, "formula": "B49N51W14Zr8", "electron_barrier_eV": 3.14, "hole_barrier_eV": 2.64, "interface_energy_J_per_m2": 2.9, "rough_electron_barriers_at_the_semiconductors_upper_and_lower_faces_from_the_field_in_its_middle_eV": [2.52, 3.76], "k_mesh": [6, 6, 1], "largest_force_eV_per_angstrom": 0.272, "relaxation_settled": true, "thickest_mixed_layer_angstrom": 0.8, "contact_atoms": 22, "contact_atoms_over_3.6_angstrom_from_the_semiconductors": 13, "structure_from_the_learned_potential": {"lattice_angstrom": [[2.555, 5.11, 0.0], [-5.11, 2.555, 0.0], [0.487, -2.968, 31.736]], "species": ["W", "W", "Zr", "W", "W", "N", "N", "Zr", "B", "B", "B", "N", "N", "N", "N", "N", "B", "B", "B", "B", "B", "N", "N", "N", "N", "N", "B", "B", "B", "B", "B", "N", "N", "N", "N", "N", "B", "B", "B", "B", "B", "N", "N", "N", "N", "N", "B", "B", "B", "B", "B", "N", "N", "N", "N", "N", "B", "B", "B", "B", "B", "N", "N", "N", "N", "N", "B", "B", "B", "B", "B", "N", "N", "N", "N", "N", "B", "B", "B", "B", "B", "N", "N", "N", "N", "N", "B", "B", "B", "B", "B", "N", "N", "N", "N", "N", "B", "B", "B", "B", "B", "N", "N", "N", "N", "B", "Zr", "W", "W", "Zr", "W", "W", "Zr", "W", "W", "Zr", "W", "W", "Zr", "W", "W", "Zr"], "cartesian_positions_angstrom": [[-0.615, 5.13, -12.684], [-1.934, 2.533, -12.685], [-2.553, 7.668, -11.753], [-0.006, 3.255, -10.918], [-2.533, 4.414, -10.917], [0.584, 1.395, -10.204], [-3.129, 6.273, -10.203], [0.001, 6.386, -9.451], [-1.273, 3.829, -9.004], [-3.877, 3.853, -8.926], [1.324, 3.814, -8.923], [-3.798, 2.618, -8.128], [-1.306, 2.59, -8.12], [1.236, 5.051, -8.121], [-1.24, 5.07, -8.12], [-3.838, 5.108, -8.078], [-2.556, 7.666, -7.261], [-0.038, 2.539, -7.205], [-2.516, 5.121, -7.214], [-2.558, 2.589, -7.194], [0.003, 5.074, -7.188], [-0.017, 1.271, -6.325], [-2.538, 6.392, -6.331], [-0.002, 6.386, -6.309], [-2.55, 3.845, -6.289], [-0.008, 3.815, -6.29], [-3.84, 3.837, -5.413], [-1.276, 6.388, -5.409], [-1.281, 1.273, -5.412], [1.286, 3.83, -5.415], [-1.276, 3.831, -5.388], [-3.837, 2.558, -4.513], [1.279, 5.108, -4.512], [-1.278, 5.111, -4.503], [-1.278, 2.547, -4.505], [1.278, 2.555, -4.513], [0.0, 5.108, -3.609], [-2.555, 2.557, -3.609], [-2.555, 5.109, -3.608], [-0.0, -0.0, -3.608], [0.002, 2.558, -3.608], [0.0, 6.387, -2.71], [-2.555, 3.832, -2.71], [-2.555, 6.387, -2.71], [0.0, 1.278, -2.71], [0.0, 3.832, -2.71], [1.278, 3.832, -1.807], [-1.278, 1.278, -1.807], [-1.278, 3.832, -1.807], [-1.278, 6.387, -1.807], [-3.832, 3.832, -1.807], [1.278, 5.11, -0.903], [-1.278, 2.555, -0.903], [-1.278, 5.11, -0.903], [-3.832, 2.555, -0.903], [-3.832, 5.11, -0.903], [-2.555, 5.11, 0.0], [0.0, 0.0, 0.0], [0.0, 2.555, 0.0], [0.0, 5.11, 0.0], [-2.555, 2.555, 0.0], [-2.555, 6.387, 0.903], [0.0, 1.278, 0.903], [0.0, 3.832, 0.903], [0.0, 6.387, 0.903], [-2.555, 3.832, 0.903], [-1.278, 3.832, 1.807], [-1.278, 6.387, 1.807], [-3.832, 3.832, 1.807], [1.278, 3.832, 1.807], [-1.278, 1.278, 1.807], [-1.278, 5.11, 2.71], [-3.832, 2.555, 2.71], [-3.832, 5.11, 2.71], [1.278, 5.11, 2.71], [-1.278, 2.555, 2.71], [-0.001, 2.551, 3.6], [0.001, 5.103, 3.604], [-2.554, 2.56, 3.592], [-2.55, 5.107, 3.606], [-0.002, 0.004, 3.604], [-2.564, 1.288, 4.5], [-0.012, 3.817, 4.512], [-2.551, 3.828, 4.518], [-0.01, 1.276, 4.521], [-2.56, 6.387, 4.522], [-1.276, 6.416, 5.389], [-1.294, 1.305, 5.385], [1.251, 3.811, 5.393], [-3.827, 3.823, 5.409], [-1.268, 3.822, 5.414], [1.226, 5.092, 6.294], [-3.827, 2.564, 6.316], [-1.276, 5.104, 6.32], [-3.84, 5.086, 6.325], [-1.274, 2.553, 6.362], [-0.022, 5.39, 7.058], [-2.575, 7.643, 7.124], [0.009, 2.396, 7.204], [-2.57, 5.095, 7.252], [-2.558, 2.635, 7.332], [-2.555, 6.432, 8.072], [-0.013, 6.357, 8.16], [-2.484, 3.914, 8.214], [0.067, 2.809, 8.581], [-1.353, 6.368, 8.961], [-0.524, 0.791, 9.27], [-3.324, 5.321, 9.817], [-0.887, 4.016, 9.873], [-3.199, 2.188, 10.992], [1.116, 4.697, 11.773], [-0.112, 2.162, 11.809], [-2.047, 4.743, 12.655], [-4.611, 2.783, 13.583], [-2.043, 1.497, 13.596], [0.495, 3.429, 14.472], [-1.422, 5.977, 15.401], [-2.695, 3.426, 15.4], [-0.786, 0.866, 16.306], [-0.783, 4.052, 17.224], [-3.338, 5.346, 17.222], [-3.343, 2.141, 18.08]]}, "structure_relaxed_in_r2scan": {"lattice_angstrom": [[2.555, 5.11, 0.0], [-5.11, 2.555, 0.0], [0.445, -3.009, 31.714]], "species": ["W", "W", "Zr", "W", "W", "N", "N", "Zr", "B", "B", "B", "N", "N", "N", "N", "N", "B", "B", "B", "B", "B", "N", "N", "N", "N", "N", "B", "B", "B", "B", "B", "N", "N", "N", "N", "N", "B", "B", "B", "B", "B", "N", "N", "N", "N", "N", "B", "B", "B", "B", "B", "N", "N", "N", "N", "N", "B", "B", "B", "B", "B", "N", "N", "N", "N", "N", "B", "B", "B", "B", "B", "N", "N", "N", "N", "N", "B", "B", "B", "B", "B", "N", "N", "N", "N", "N", "B", "B", "B", "B", "B", "N", "N", "N", "N", "N", "B", "B", "B", "B", "B", "N", "N", "N", "N", "B", "Zr", "W", "W", "Zr", "W", "W", "Zr", "W", "W", "Zr", "W", "W", "Zr", "W", "W", "Zr"], "cartesian_positions_angstrom": [[-0.611, 5.128, -12.742], [-1.948, 2.55, -12.754], [-2.557, 7.675, -11.78], [0.011, 3.234, -11.003], [-2.57, 4.446, -11.002], [0.563, 1.396, -10.211], [-3.124, 6.281, -10.214], [0.002, 6.39, -9.423], [-1.274, 3.835, -8.999], [-3.857, 3.86, -8.942], [1.299, 3.812, -8.942], [-3.802, 2.614, -8.14], [-1.305, 2.598, -8.129], [1.252, 5.059, -8.14], [-1.253, 5.075, -8.13], [-3.832, 5.113, -8.095], [-2.552, 7.666, -7.28], [-0.033, 2.538, -7.226], [-2.523, 5.13, -7.225], [-2.558, 2.595, -7.2], [0.005, 5.071, -7.206], [-0.009, 1.272, -6.336], [-2.542, 6.397, -6.334], [0.0, 6.385, -6.32], [-2.548, 3.849, -6.294], [-0.002, 3.82, -6.298], [-3.837, 3.835, -5.422], [-1.275, 6.395, -5.425], [-1.277, 1.274, -5.427], [1.284, 3.835, -5.421], [-1.274, 3.834, -5.402], [-3.825, 2.556, -4.512], [1.276, 5.114, -4.512], [-1.281, 5.117, -4.51], [-1.273, 2.55, -4.512], [1.278, 2.557, -4.52], [-0.004, 5.11, -3.615], [-2.547, 2.554, -3.613], [-2.559, 5.11, -3.614], [0.003, 0.0, -3.619], [0.004, 2.555, -3.615], [0.0, 6.387, -2.71], [-2.555, 3.832, -2.71], [-2.555, 6.387, -2.71], [0.0, 1.278, -2.71], [0.0, 3.832, -2.71], [1.278, 3.832, -1.807], [-1.278, 1.278, -1.807], [-1.278, 3.832, -1.807], [-1.278, 6.387, -1.807], [-3.832, 3.832, -1.807], [1.278, 5.11, -0.903], [-1.278, 2.555, -0.903], [-1.278, 5.11, -0.903], [-3.832, 2.555, -0.903], [-3.832, 5.11, -0.903], [-2.555, 5.11, 0.0], [0.0, 0.0, 0.0], [0.0, 2.555, 0.0], [0.0, 5.11, 0.0], [-2.555, 2.555, 0.0], [-2.555, 6.387, 0.903], [0.0, 1.278, 0.903], [0.0, 3.832, 0.903], [0.0, 6.387, 0.903], [-2.555, 3.832, 0.903], [-1.278, 3.832, 1.807], [-1.278, 6.387, 1.807], [-3.832, 3.832, 1.807], [1.278, 3.832, 1.807], [-1.278, 1.278, 1.807], [-1.278, 5.11, 2.71], [-3.832, 2.555, 2.71], [-3.832, 5.11, 2.71], [1.278, 5.11, 2.71], [-1.278, 2.555, 2.71], [-0.001, 2.554, 3.604], [-0.001, 5.109, 3.606], [-2.553, 2.562, 3.603], [-2.551, 5.113, 3.612], [-0.004, 0.004, 3.613], [-2.56, 1.287, 4.502], [-0.003, 3.822, 4.513], [-2.539, 3.835, 4.514], [-0.001, 1.283, 4.517], [-2.569, 6.389, 4.529], [-1.279, 6.422, 5.4], [-1.292, 1.311, 5.391], [1.247, 3.809, 5.427], [-3.807, 3.828, 5.41], [-1.26, 3.82, 5.432], [1.233, 5.108, 6.294], [-3.82, 2.577, 6.313], [-1.264, 5.114, 6.317], [-3.824, 5.074, 6.336], [-1.27, 2.548, 6.364], [-0.019, 5.389, 7.065], [-2.57, 7.721, 7.117], [0.018, 2.318, 7.224], [-2.556, 5.114, 7.262], [-2.532, 2.645, 7.339], [-2.561, 6.472, 8.088], [-0.014, 6.356, 8.156], [-2.465, 3.924, 8.212], [0.064, 2.831, 8.584], [-1.357, 6.422, 8.955], [-0.517, 0.785, 9.292], [-3.334, 5.326, 9.827], [-0.908, 3.972, 9.886], [-3.226, 2.125, 11.053], [1.068, 4.627, 11.777], [-0.166, 2.141, 11.848], [-2.112, 4.702, 12.673], [-4.68, 2.747, 13.608], [-2.114, 1.444, 13.61], [0.452, 3.376, 14.475], [-1.464, 5.939, 15.387], [-2.744, 3.387, 15.378], [-0.83, 0.824, 16.258], [-0.836, 4.005, 17.158], [-3.395, 5.312, 17.153], [-3.392, 2.107, 18.049]]}}, {"contact_face": "(100)", "contact_strains_percent": [-5.3, -5.3], "area_angstrom2": 26.1, "formula": "B38N39W13Zr9", "electron_barrier_eV": 3.23, "hole_barrier_eV": 2.55, "interface_energy_J_per_m2": 3.2, "rough_electron_barriers_at_the_semiconductors_upper_and_lower_faces_from_the_field_in_its_middle_eV": [3.1, 3.37], "k_mesh": [6, 6, 1], "largest_force_eV_per_angstrom": 0.315, "relaxation_settled": true, "thickest_mixed_layer_angstrom": 0.0, "contact_atoms": 22, "contact_atoms_over_3.6_angstrom_from_the_semiconductors": 14, "structure_from_the_learned_potential": {"lattice_angstrom": [[5.11, 0.0, 0.0], [0.0, 5.11, 0.0], [1.002, 1.369, 32.33]], "species": ["W", "W", "Zr", "W", "Zr", "Zr", "B", "B", "N", "N", "N", "N", "B", "B", "B", "B", "N", "N", "N", "N", "B", "B", "B", "B", "N", "N", "N", "N", "B", "B", "B", "B", "N", "N", "N", "N", "B", "B", "B", "B", "N", "N", "N", "N", "B", "B", "B", "B", "N", "N", "N", "N", "B", "B", "B", "B", "N", "N", "N", "N", "B", "B", "B", "B", "N", "N", "N", "N", "B", "B", "B", "B", "N", "N", "N", "N", "B", "B", "B", "B", "N", "N", "N", "Zr", "W", "W", "Zr", "W", "W", "Zr", "W", "W", "Zr", "W", "W", "Zr", "W", "W", "Zr"], "cartesian_positions_angstrom": [[3.828, 1.171, -12.329], [1.289, 1.167, -12.329], [-0.001, 3.782, -11.433], [2.551, 4.997, -10.207], [2.553, 2.486, -10.1], [-0.002, 1.191, -9.431], [0.914, 3.846, -8.95], [4.193, 3.848, -8.949], [1.249, 2.587, -8.133], [3.858, 2.588, -8.132], [3.836, 5.071, -8.113], [1.274, 5.07, -8.117], [2.555, 2.552, -7.253], [2.555, 5.104, -7.237], [0.001, 2.552, -7.188], [5.11, 0.01, -7.165], [2.555, 1.276, -6.338], [2.554, 3.827, -6.318], [-0.0, 3.832, -6.298], [-0.001, 1.281, -6.29], [3.823, 3.832, -5.403], [1.287, 3.831, -5.404], [1.287, 1.279, -5.405], [3.824, 1.28, -5.405], [1.283, 5.11, -4.512], [3.828, 5.112, -4.513], [3.828, 2.555, -4.51], [1.281, 2.554, -4.509], [2.556, 2.556, -3.604], [2.557, 0.0, -3.605], [5.11, 2.554, -3.607], [5.111, 0.001, -3.609], [2.555, 3.832, -2.71], [2.555, 1.278, -2.71], [5.11, 3.832, -2.71], [5.11, 1.278, -2.71], [3.832, 1.278, -1.807], [3.832, 3.832, -1.807], [1.278, 1.278, -1.807], [1.278, 3.832, -1.807], [3.832, 2.555, -0.903], [3.832, 5.11, -0.903], [1.278, 2.555, -0.903], [1.278, 5.11, -0.903], [0.0, 0.0, 0.0], [0.0, 2.555, 0.0], [2.555, 0.0, 0.0], [2.555, 2.555, 0.0], [0.0, 1.278, 0.903], [0.0, 3.832, 0.903], [2.555, 1.278, 0.903], [2.555, 3.832, 0.903], [1.278, 3.832, 1.807], [1.278, 1.278, 1.807], [3.832, 3.832, 1.807], [3.832, 1.278, 1.807], [1.278, 5.11, 2.71], [1.278, 2.555, 2.71], [3.832, 5.11, 2.71], [3.832, 2.555, 2.71], [2.557, 2.555, 3.607], [2.558, -0.007, 3.597], [-0.0, 2.566, 3.612], [-0.002, -0.007, 3.602], [5.106, 1.271, 4.502], [2.556, 1.261, 4.502], [2.558, 3.839, 4.512], [5.11, 3.847, 4.529], [1.265, 1.241, 5.377], [3.843, 1.249, 5.392], [1.3, 3.858, 5.419], [3.814, 3.857, 5.432], [1.289, 2.556, 6.259], [3.826, 2.572, 6.3], [1.281, 0.015, 6.354], [3.82, 0.017, 6.357], [2.53, 2.154, 6.942], [0.068, 2.542, 7.209], [5.088, 5.105, 7.27], [2.549, 0.349, 7.313], [0.018, 3.793, 8.078], [0.017, 1.295, 8.086], [2.51, 5.005, 8.832], [3.537, 2.53, 9.05], [1.007, 3.839, 9.872], [0.986, 1.223, 9.895], [3.556, 5.094, 10.972], [4.833, 2.538, 11.919], [2.272, 2.541, 11.942], [1.012, 5.093, 12.934], [3.563, 3.818, 13.939], [3.563, 1.264, 13.94], [1.006, 2.539, 14.954], [2.281, 5.095, 15.963], [4.837, 5.092, 15.962], [3.56, 2.543, 16.954], [1.003, 1.266, 17.974], [1.006, 3.819, 17.996], [3.558, 5.101, 18.98]]}, "structure_relaxed_in_r2scan": {"lattice_angstrom": [[5.11, 0.0, 0.0], [0.0, 5.11, 0.0], [1.009, 1.356, 32.478]], "species": ["W", "W", "Zr", "W", "Zr", "Zr", "B", "B", "N", "N", "N", "N", "B", "B", "B", "B", "N", "N", "N", "N", "B", "B", "B", "B", "N", "N", "N", "N", "B", "B", "B", "B", "N", "N", "N", "N", "B", "B", "B", "B", "N", "N", "N", "N", "B", "B", "B", "B", "N", "N", "N", "N", "B", "B", "B", "B", "N", "N", "N", "N", "B", "B", "B", "B", "N", "N", "N", "N", "B", "B", "B", "B", "N", "N", "N", "N", "B", "B", "B", "B", "N", "N", "N", "Zr", "W", "W", "Zr", "W", "W", "Zr", "W", "W", "Zr", "W", "W", "Zr", "W", "W", "Zr"], "cartesian_positions_angstrom": [[3.82, 1.152, -12.477], [1.281, 1.151, -12.479], [-0.001, 3.727, -11.497], [2.557, 4.923, -10.578], [2.553, 2.407, -10.134], [-0.0, 1.07, -9.462], [1.016, 3.902, -8.982], [4.094, 3.902, -8.982], [1.253, 2.597, -8.199], [3.855, 2.597, -8.201], [3.85, 5.068, -8.08], [1.258, 5.069, -8.079], [2.554, 2.561, -7.289], [2.554, 5.125, -7.26], [-0.002, 2.551, -7.244], [5.108, -0.006, -7.154], [2.554, 1.295, -6.354], [2.552, 3.828, -6.34], [-0.008, 3.813, -6.298], [-0.005, 1.287, -6.305], [3.816, 3.824, -5.418], [1.283, 3.824, -5.428], [1.285, 1.285, -5.427], [3.818, 1.286, -5.42], [1.28, 5.108, -4.528], [3.823, 5.11, -4.513], [3.823, 2.555, -4.506], [1.279, 2.555, -4.52], [2.546, 2.554, -3.61], [2.546, 0.001, -3.614], [5.111, 2.553, -3.613], [5.112, 0.002, -3.618], [2.555, 3.832, -2.71], [2.555, 1.278, -2.71], [5.11, 3.832, -2.71], [5.11, 1.278, -2.71], [3.832, 1.278, -1.807], [3.832, 3.832, -1.807], [1.278, 1.278, -1.807], [1.278, 3.832, -1.807], [3.832, 2.555, -0.903], [3.832, 5.11, -0.903], [1.278, 2.555, -0.903], [1.278, 5.11, -0.903], [0.0, 0.0, 0.0], [0.0, 2.555, 0.0], [2.555, 0.0, 0.0], [2.555, 2.555, 0.0], [0.0, 1.278, 0.903], [0.0, 3.832, 0.903], [2.555, 1.278, 0.903], [2.555, 3.832, 0.903], [1.278, 3.832, 1.807], [1.278, 1.278, 1.807], [3.832, 3.832, 1.807], [3.832, 1.278, 1.807], [1.278, 5.11, 2.71], [1.278, 2.555, 2.71], [3.832, 5.11, 2.71], [3.832, 2.555, 2.71], [2.554, 2.556, 3.614], [2.556, -0.004, 3.605], [0.001, 2.567, 3.619], [-0.001, -0.0, 3.605], [5.104, 1.272, 4.507], [2.565, 1.263, 4.505], [2.556, 3.842, 4.513], [5.119, 3.857, 4.527], [1.264, 1.243, 5.388], [3.848, 1.245, 5.411], [1.304, 3.858, 5.44], [3.819, 3.86, 5.431], [1.293, 2.551, 6.27], [3.834, 2.575, 6.285], [1.287, 0.02, 6.368], [3.82, 0.005, 6.363], [2.548, 2.189, 6.942], [0.068, 2.529, 7.232], [5.088, 5.088, 7.282], [2.563, 0.345, 7.335], [-0.01, 3.775, 8.092], [0.017, 1.272, 8.087], [2.552, 5.106, 8.861], [3.518, 2.381, 9.092], [1.017, 3.775, 9.833], [0.984, 1.157, 9.872], [3.558, 5.018, 10.962], [4.838, 2.474, 11.926], [2.266, 2.471, 11.938], [1.011, 5.029, 12.909], [3.56, 3.757, 13.95], [3.557, 1.205, 13.944], [1.0, 2.475, 14.934], [2.282, 5.034, 15.961], [4.835, 5.035, 15.966], [3.558, 2.487, 16.975], [1.006, 1.206, 17.963], [1.006, 3.759, 17.998], [3.563, 5.063, 18.996]]}}], "notes_on_the_results": {"notes": ["the relaxation of cell 1 stopped before it had settled, so those values aren't a fully relaxed interface's", "the search could add or remove atoms at the chemical potentials given, as if from a reservoir, and the interface energy includes what that gained; had the two crystals been their only source, with pure elements left over, the same cells would give 3.72 J/m², or less if those elements reacted in turn"]}, "run_times": ["structure search with the learned potential PET-MAD, 3 runs (99 to 147 atoms): 558 to 1,001 s each on 16 vCPUs (AMD EPYC).", "r²SCAN relaxation in our DFT code, 3 runs (99 to 147 atoms): 125 to 531 s each on 16 vCPUs (AMD EPYC, Intel Xeon).", "r²SCAN single point in our DFT code (147 atoms): 226 s on 16 vCPUs (AMD EPYC).", "r²SCAN single point in our DFT code, 2 runs (99 to 122 atoms): 53 to 117 s each on 16 vCPUs (Intel Xeon)."]}